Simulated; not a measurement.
{"formula": "MgO", "space_group": "Fm-3m", "property": "relaxed structure and ground state", "method": {"name": "optB86b-vdW", "program": "VASP 6.6.1", "in_general": "The crystal is relaxed with density functional theory in VASP, a plane-wave PAW code, using optB86b-vdW, a nonlocal van der Waals functional, with spin. DFT starts from a learned potential's guess (PET-MAD or PET-OMat) where that lies near the starting structure, and from the starting structure too where the guess goes far. A few collinear magnetic orders are tried wherever a moment survives, and the relaxation keeps the starting symmetry unless such an order lowers it. All this is at 0 K, for perfectly ordered crystals, without zero-point energy, spin–orbit coupling or a Hubbard U. VASP gives the energies, forces and stresses, and our own optimiser moves the atoms and the cell, with the stress corrected for the finite cutoff."}, "values": {"volume_Å3_per_atom": 9.45, "density_g_per_cm3": 3.54, "formation_energy_eV_per_atom": -2.909, "band_gap_eV": 4.74, "least_direct_gap_eV": 4.74, "magnetic_order": "none"}, "structure": {"cell": {"a": 4.228}, "sites": [["Mg", "4a", 0, 0, 0], ["O", "4b", 0.5, 0.5, 0.5]], "relaxed_in": "optB86b-vdW", "starting_structure": "a measured one from the Crystallography Open Database", "before_relaxation": {"space_group": "Fm-3m", "cell": {"a": 4.212}, "sites": [["Mg", "4a", 0, 0, 0], ["O", "4b", 0.5, 0.5, 0.5]]}}, "measured": ["Measured at 298 K: a = 4.212 Å (Fiquet et al., Physics and Chemistry of Minerals, 1999; COD 9006768). The relaxed volume is 1.1% larger."], "notes_on_the_results": {"notes": ["Relaxed MgO: space group Fm-3m, 2 atoms in the primitive cell, 9.45 Å³ per atom, 3.54 g/cm³", "Neighbours: Mg has 6 O at 2.11 Å [MgO₆ octahedron]. O has 6 Mg at 2.11 Å. The shortest Mg–Mg distance is 2.99 Å.", "Formation energy: −2.909 eV per atom, from hcp Mg (space group P6_3/mmc) and O₂ molecules.", "Magnetism: no moments survive from a start with parallel spins.", "Band gap (optB86b-vdW): 4.74 eV, direct, at Γ."]}, "run_times": {"this_calculation": ["VASP, optB86b-vdW single point, 2 runs (2 atoms): 8 s (10×10×10 k-mesh) and 11 s (6×6×6 k-mesh, spin-polarised, light settings) on 16 vCPUs (AMD EPYC).", "The learned potential PET-OMat, finite-difference Hessian to precondition DFT's relaxation (2 atoms): 10 s on 4 vCPUs (AMD EPYC).", "VASP, optB86b-vdW relaxation (2 atoms, 6×6×6 k-mesh, 3 steps): 20 s on 16 vCPUs (AMD EPYC).", "VASP, optB86b-vdW single point with band energies (2 atoms, 8×8×8 k-mesh, bands at 110 k-points): 18 s on 16 vCPUs (AMD EPYC).", "Together these used 16 vCPU-minutes."]}}